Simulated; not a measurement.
{"material": "amorphous Ti₀.₈Hf₀.₂O₂ on monolayer MoS₂", "family": "amorphous insulators on monolayer channels", "design": {"channel": "MoS2", "host": "Ti", "guest": "Hf", "share": 0.2, "nitrogen": 0}, "what": "one cell of amorphous Ti₀.₈Hf₀.₂O₂", "formula": "Hf7Ti28O70", "method": "Quenched from the melt with the learned potential PET-MAD, which also gave the vibrations, and relaxed with its cell in r²SCAN (our DFT code). The gap with vibrations is from one snapshot, so its difference from the gap at rest is noisy. A gap is at Γ. It passes over one filled level for every 20 anions, and up to as many empty ones that are spread over fewer than ten atoms. The number of empty levels that are passed over is 0 in r²SCAN, 0 in HSE06, and in dielectric-dependent PBE0 0 at rest and 4 in the snapshot. So those four gaps may not all end on the same level. With no empty level passed over in each, and the same filled ones, the gaps would be 3.42, 4.64, 5.07 and 4.57 eV. Our DFT code is version 0.2.0, and VASP is version 6.6.1, in our patched build r10. PET-MAD gives forces in two ways, as the gradient of its energy and by a quicker direct prediction, which needn't agree with it. This cell was quenched with the gradient, and the glasses in the method's own check against measurements with the direct forces. The optical permittivity is from r²SCAN in VASP.", "check_against_measurements": {"summary": "This method failed its check, against 20 barriers for holes by photoemission on MoS₂ and WS₂ of one or more layers. A change of insulator was 1.31 eV off (root mean square), where 0.5 was allowed and predicting no change gives 1.28. The values were 1.0 eV off, and the worst, one each of TiO₂ and ZnO, 2.5 eV. Three changes of channel on silica were 0.95 eV off, against 0.57. Six conduction edges by internal photoemission were from 0.4 eV too low to 1.4 eV too high. These figures are from before hydrogen was tethered to the anions in the melt. The channel's gap, which the barrier for electrons subtracts, is unchecked, as are the density, the permittivity and the bonds.", "properties": {}}, "caveats": ["By our own rule, a cell is partly crystallised if its cations' strongest Bragg peak is over half a perfect crystal's. Glassy ones have 0.15 to 0.4 of it, and some lie between.", "The hybrid's gaps of these glasses can miss those of real films by about 2 eV either way. Silica's is 9.9 eV against a measured 8.9 (Afanas'ev and Stesmans, 2000)."], "quench_ps": 14.4, "partly_crystallised": false, "density_g_cm3": 4.524, "optical_permittivity_zz": 4.623, "gap_ev": {"r2scan": 3.422, "hse06": 4.635, "dielectric_dependent_pbe0": 5.074, "dielectric_dependent_pbe0_with_vibrations": 4.978}, "cations": {"Hf": {"anions_around": 6.143, "median_bond_angstrom": 2.107}, "Ti": {"anions_around": 5.571, "median_bond_angstrom": 1.921}}, "largest_force_left_ev_angstrom": 0.042, "structure_from_learned_potential": {"lattice_angstrom": [[11.112, 0.0, 0.0], [0.0, 11.112, 0.0], [0.0, 0.0, 11.112]], "sites_fractional": [["Hf", 0.1488, 0.1106, 0.7632], ["O", 0.9159, 0.8916, 0.4344], ["O", 0.1197, 0.9835, 0.8892], ["Ti", 0.1993, 0.422, 0.1283], ["O", 0.9656, 0.5124, 0.0041], ["O", 0.0971, 0.8525, 0.2848], ["O", 0.5437, 0.0576, 0.4443], ["O", 0.4469, 0.3825, 0.5441], ["O", 0.5427, 0.5714, 0.6496], ["O", 0.3213, 0.6272, 0.631], ["O", 0.8497, 0.7415, 0.1047], ["O", 0.5192, 0.1548, 0.6467], ["O", 0.9384, 0.6615, 0.3512], ["O", 0.2745, 0.255, 0.2019], ["Ti", 0.986, 0.9758, 0.3011], ["Hf", 0.4476, 0.2517, 0.1271], ["Ti", 0.4823, 0.7262, 0.6196], ["O", 0.1798, 0.313, 0.6847], ["Hf", 0.4341, 0.0935, 0.8172], ["Ti", 0.6645, 0.3621, 0.2763], ["O", 0.3473, 0.2125, 0.4515], ["Ti", 0.6072, 0.0048, 0.6133], ["Ti", 0.3022, 0.6362, 0.8003], ["O", 0.5622, 0.858, 0.5407], ["O", 0.9579, 0.1162, 0.7105], ["O", 0.6479, 0.3181, 0.456], ["O", 0.9288, 0.1089, 0.4353], ["Ti", 0.2319, 0.1557, 0.3259], ["O", 0.1685, 0.3971, 0.9822], ["O", 0.214, 0.8063, 0.7671], ["O", 0.6189, 0.4283, 0.873], ["O", 0.14, 0.5526, 0.8146], ["Ti", 0.881, 0.4677, 0.6239], ["Ti", 0.6657, 0.5647, 0.7711], ["O", 0.138, 0.7504, 0.5185], ["Ti", 0.1007, 0.3804, 0.817], ["O", 0.5063, 0.6297, 0.1474], ["O", 0.2197, 0.5043, 0.4459], ["O", 0.6104, 0.5064, 0.3453], ["Ti", 0.2753, 0.6546, 0.4651], ["Hf", 0.5084, 0.517, 0.0073], ["O", 0.7611, 0.029, 0.6018], ["Hf", 0.2615, 0.3553, 0.5304], ["Ti", 0.2228, 0.8848, 0.6262], ["Ti", 0.5345, 0.6779, 0.2959], ["Ti", 0.6684, 0.2856, 0.9332], ["O", 0.2507, 0.6955, 0.9511], ["Ti", 0.0811, 0.6302, 0.9622], ["O", 0.8301, 0.2945, 0.9977], ["O", 0.3724, 0.4234, 0.0974], ["Ti", 0.5134, 0.2204, 0.4821], ["Ti", 0.4477, 0.9214, 0.1017], ["Ti", 0.439, 0.9288, 0.4079], ["Ti", 0.9235, 0.0116, 0.5772], ["O", 0.1067, 0.9986, 0.6], ["O", 0.5731, 0.9618, 0.773], ["O", 0.4482, 0.0707, 0.1478], ["O", 0.8117, 0.2894, 0.2599], ["O", 0.2924, 0.8568, 0.1137], ["O", 0.5793, 0.8733, 0.0158], ["O", 0.3936, 0.5252, 0.8687], ["O", 0.954, 0.3844, 0.7479], ["O", 0.3082, 0.0147, 0.6962], ["O", 0.8812, 0.0463, 0.942], ["O", 0.5223, 0.1981, 0.9544], ["O", 0.7314, 0.2077, 0.8109], ["O", 0.8247, 0.57, 0.7899], ["O", 0.978, 0.7326, 0.8744], ["Ti", 0.8924, 0.1762, 0.8585], ["O", 0.086, 0.8025, 0.0462], ["O", 0.9271, 0.3871, 0.4893], ["O", 0.6846, 0.7318, 0.7124], ["O", 0.2924, 0.6989, 0.3066], ["O", 0.3716, 0.9583, 0.9351], ["O", 0.0562, 0.2292, 0.8817], ["O", 0.5277, 0.2589, 0.2876], ["O", 0.4655, 0.6351, 0.4508], ["O", 0.1414, 0.2684, 0.4253], ["O", 0.6075, 0.6489, 0.9148], ["O", 0.7821, 0.8388, 0.8774], ["O", 0.6014, 0.3666, 0.1017], ["O", 0.9046, 0.9634, 0.1691], ["O", 0.1528, 0.5884, 0.135], ["Ti", 0.2263, 0.869, 0.9375], ["Ti", 0.9001, 0.4039, 0.1056], ["O", 0.925, 0.8468, 0.6467], ["O", 0.448, 0.7559, 0.7749], ["O", 0.3077, 0.0076, 0.3572], ["O", 0.9181, 0.629, 0.5978], ["Ti", 0.6154, 0.8161, 0.8668], ["O", 0.0356, 0.3645, 0.2013], ["Ti", 0.5787, 0.4761, 0.5118], ["Ti", 0.1866, 0.7548, 0.1927], ["Ti", 0.9751, 0.7448, 0.4884], ["Hf", 0.9181, 0.8765, 0.0046], ["O", 0.3501, 0.8302, 0.524], ["O", 0.7901, 0.5023, 0.1843], ["O", 0.0826, 0.1137, 0.2703], ["O", 0.486, 0.8496, 0.2716], ["Hf", 0.9673, 0.2696, 0.3609], ["O", 0.7168, 0.4595, 0.6199], ["O", 0.2922, 0.188, 0.8465], ["Ti", 0.8197, 0.6606, 0.236], ["Ti", 0.858, 0.7373, 0.7517], ["O", 0.6881, 0.7248, 0.3076]]}, "structure_after_r2scan": {"lattice_angstrom": [[11.337, 0.071, 0.05], [0.071, 11.19, 0.05], [0.05, 0.05, 10.734]], "sites_fractional": [["Hf", 0.1456, 0.1155, 0.7662], ["O", 0.9145, 0.8944, 0.4293], ["O", 0.1075, 0.9818, 0.8926], ["Ti", 0.2048, 0.4178, 0.1326], ["O", 0.9862, 0.4895, 0.9764], ["O", 0.0958, 0.8493, 0.2893], ["O", 0.54, 0.0586, 0.4462], ["O", 0.4431, 0.3842, 0.5432], ["O", 0.5393, 0.5686, 0.6558], ["O", 0.3258, 0.6238, 0.6333], ["O", 0.8637, 0.7498, 0.1002], ["O", 0.517, 0.1531, 0.6529], ["O", 0.9453, 0.6618, 0.3468], ["O", 0.2758, 0.2541, 0.2067], ["Ti", 0.9917, 0.9792, 0.2967], ["Hf", 0.4455, 0.2497, 0.1293], ["Ti", 0.4834, 0.7253, 0.6207], ["O", 0.1777, 0.3145, 0.6969], ["Hf", 0.4278, 0.0906, 0.819], ["Ti", 0.6622, 0.3526, 0.2822], ["O", 0.3441, 0.2124, 0.4613], ["Ti", 0.6085, 0.0053, 0.6142], ["Ti", 0.3065, 0.6356, 0.8059], ["O", 0.5587, 0.8601, 0.5417], ["O", 0.9602, 0.1269, 0.7014], ["O", 0.6434, 0.3162, 0.4629], ["O", 0.9282, 0.1095, 0.4301], ["Ti", 0.2311, 0.1538, 0.3341], ["O", 0.1879, 0.3819, 0.983], ["O", 0.2164, 0.8097, 0.767], ["O", 0.617, 0.4283, 0.8705], ["O", 0.1492, 0.5531, 0.8154], ["Ti", 0.8801, 0.474, 0.6195], ["Ti", 0.6674, 0.566, 0.7711], ["O", 0.1404, 0.7487, 0.5203], ["Ti", 0.0879, 0.3855, 0.8308], ["O", 0.504, 0.6345, 0.1465], ["O", 0.2195, 0.5027, 0.4471], ["O", 0.6162, 0.503, 0.3391], ["Ti", 0.273, 0.6523, 0.4678], ["Hf", 0.5105, 0.5142, 0.0129], ["O", 0.7605, 0.027, 0.6033], ["Hf", 0.259, 0.3552, 0.5377], ["Ti", 0.2234, 0.8902, 0.6221], ["Ti", 0.5441, 0.6805, 0.2957], ["Ti", 0.6645, 0.2845, 0.929], ["O", 0.2502, 0.6981, 0.9573], ["Ti", 0.0824, 0.6311, 0.9583], ["O", 0.8236, 0.2948, 0.9942], ["O", 0.3762, 0.4247, 0.1104], ["Ti", 0.5077, 0.2215, 0.4851], ["Ti", 0.439, 0.9207, 0.1037], ["Ti", 0.4387, 0.9299, 0.4132], ["Ti", 0.922, 0.0127, 0.5768], ["O", 0.1028, 0.9975, 0.5989], ["O", 0.5699, 0.9592, 0.7771], ["O", 0.4397, 0.0691, 0.1521], ["O", 0.8129, 0.2952, 0.2605], ["O", 0.2846, 0.8611, 0.1195], ["O", 0.5729, 0.8706, 0.0218], ["O", 0.3951, 0.5242, 0.8759], ["O", 0.9506, 0.3855, 0.7434], ["O", 0.3037, 0.0205, 0.6908], ["O", 0.8714, 0.0498, 0.9276], ["O", 0.5202, 0.1986, 0.9519], ["O", 0.7306, 0.217, 0.7985], ["O", 0.8238, 0.5708, 0.7924], ["O", 0.9789, 0.7307, 0.8674], ["Ti", 0.8873, 0.1837, 0.8495], ["O", 0.0863, 0.8007, 0.0438], ["O", 0.9275, 0.3936, 0.4826], ["O", 0.6834, 0.7307, 0.7085], ["O", 0.2892, 0.6942, 0.3043], ["O", 0.368, 0.953, 0.9351], ["O", 0.048, 0.2312, 0.8888], ["O", 0.5259, 0.2514, 0.293], ["O", 0.4715, 0.6319, 0.4496], ["O", 0.1394, 0.2673, 0.4331], ["O", 0.6096, 0.6471, 0.919], ["O", 0.7819, 0.837, 0.8787], ["O", 0.6003, 0.3632, 0.1053], ["O", 0.9163, 0.9721, 0.1578], ["O", 0.145, 0.5833, 0.1315], ["Ti", 0.2221, 0.8703, 0.94], ["Ti", 0.9051, 0.4008, 0.0953], ["O", 0.9242, 0.8496, 0.6467], ["O", 0.4482, 0.7542, 0.7798], ["O", 0.3028, 0.0064, 0.3732], ["O", 0.9204, 0.6343, 0.5954], ["Ti", 0.6184, 0.8144, 0.8714], ["O", 0.0361, 0.36, 0.1966], ["Ti", 0.5743, 0.4772, 0.5121], ["Ti", 0.1832, 0.7505, 0.1922], ["Ti", 0.9806, 0.7499, 0.4828], ["Hf", 0.9273, 0.8856, 0.991], ["O", 0.3522, 0.8237, 0.5253], ["O", 0.808, 0.5111, 0.1635], ["O", 0.0889, 0.1134, 0.2696], ["O", 0.483, 0.8469, 0.2747], ["Hf", 0.9703, 0.2711, 0.3585], ["O", 0.719, 0.4715, 0.6106], ["O", 0.2852, 0.1756, 0.8617], ["Ti", 0.8284, 0.6633, 0.2293], ["Ti", 0.8556, 0.7356, 0.7484], ["O", 0.695, 0.7235, 0.3026]]}, "run_times": ["r²SCAN and HSE06 on the channel in our DFT code, 2 runs (3 to 12 atoms): 8 to 30 s each on 16 vCPUs (AMD EPYC, Intel Xeon).", "melt and quench of the film with PET-MAD, 16 runs (132 atoms): 1,575 to 3,360 s each on 4 vCPUs (AMD EPYC).", "relaxation of the sheet on the film with PET-MAD and D3, 16 runs (168 atoms): 433 to 799 s each on 4 vCPUs (AMD EPYC).", "r²SCAN+rVV10 relaxation of the stack in our DFT code, 16 runs (168 atoms): 80 to 182 s each on 16 vCPUs (AMD EPYC, Intel Xeon).", "melt, quench and vibrations of the glass with PET-MAD, on its energy's gradient, 6 runs (105 atoms): 3,963 to 4,126 s each on 4 vCPUs (AMD EPYC).", "r²SCAN relaxation of the glass in our DFT code, 6 runs (105 atoms): 159 to 551 s each on 16 vCPUs (AMD EPYC, Intel Xeon).", "levels of the glass in our DFT code, once with HSE06 and twice with dielectric-dependent PBE0, 6 runs (105 atoms): 315 to 553 s each on 16 vCPUs (AMD EPYC, Intel Xeon)."]}